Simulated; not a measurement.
{"formula": "CsPdH2", "space_group": "Cmcm", "property": "Bader charges", "method": {"name": "r²SCAN, with Bader's analysis of the density", "program": "our DFT code", "known_error": "In our tests on over 100 crystals, our DFT code's and VASP's mean charges of an element differed by 0.01 e in the median, and by about 0.3 e at most, in perchlorates, where our DFT code's match a calculation with all the electrons."}, "notes": ["A Bader charge is not an oxidation state: in a salt it's usually smaller, and in an alloy it also counts how the atoms share the space.", "Our own script averages the atoms' charges, and gives any maximum of the density on a bond between two like atoms of a non-metal or metalloid to those atoms.", "Electrons between the atoms, as in an electride, count as an atom's unless the density has a maximum there."], "values": {"mean_charges_e": {"Cs": 0.77, "Pd": -0.15, "H": -0.31}, "mean_basin_volumes_Å3": {"Cs": 42.1, "Pd": 27.4, "H": 8.8}}, "structure": {"cell": {"a": 5.743, "b": 11.393, "c": 5.45}, "sites": [["Cs", "4c", 0, 0.1521, 0.25], ["Pd", "4c", 0, 0.4937, 0.25], ["H", "8f", 0, 0.4014, 0.5044]], "relaxed_in": "r²SCAN", "starting_structure": "a calculated one from the Alexandria database"}, "ground_state": {"method": "r²SCAN", "program": "our DFT code", "energy_above_hull_meV_per_atom": 0, "magnetic_order": "none"}, "notes_on_the_results": {"notes": ["The basins leave out 2% of the cell, where the density is under 0.001 electrons per bohr³."]}, "run_times": {"this_property": ["Our DFT code, r²SCAN single point with Bader charges (8 atoms, 504 k-points): 28 s on 4 vCPUs (Intel Xeon)."]}}